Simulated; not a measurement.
{"material": "P4₂/mnm IrO₂(110) on I4₁md NbP(101)", "family": "joints between two conductors", "design": {"substrate": "NbP", "film": "IrO2", "fit": 1}, "method": "One abrupt interface between two stoichiometric slabs in vacuum, at 0 K, with the film strained to the substrate. Indices are on the axes of each space group's standard setting. Each crystal was relaxed beforehand in r²SCAN+rVV10 in VASP. The learned potential PET-MAD ranked its faces and endings, and with D3 chose the arrangement, and but for magnetic metals and some other magnets set the film's thinning and inner displacements and each slab's far face, which DFT holds as they are. r²SCAN+rVV10 in our DFT code (PAW, 480 eV, dipole correction) relaxed up to 6 Å on each side of the interface, and the same atoms of each slab alone, for up to three pairs of endings. The values are those of the pair with the highest work of separation less the cost of its two cuts, which is the potential's less what the bare slabs gain in DFT.", "check_against_measurements": {"summary": "The works were compared with published values for 30 pairs. The 6 pairs of solid elements, whose values rest on estimated surface energies, were 0.27 J/m² off (root mean square), but the 24 of a metal on a carbide, nitride or boride, mostly measured as liquid drops and then raised by 28% (the median by which the solid metals' calculated surface energies exceed their liquids' measured surface tensions), were 1.3 J/m² too high on average, and their differences hardly beat predicting none (1.15 against 1.26 J/m²). The work functions of 41 faces, nearly all of elements, were 0.31 eV off, and 0.11 eV too low on average. Works between other compounds, and the distance, are unchecked. About a fifth of the library was added after this comparison: most of its magnets, ordered alloys and semimetals, every crystal of over 24 atoms, and those with Pr, Nd or a noble gas.", "properties": {"work of separation": {"bar": "missed, with an error in a change of 1.18 J/m², against a bar of 0.45 and 1.44 for predicting no change", "least_change_taken_as_resolved": "1.45 J/m²"}, "contact potential": {"bar": "missed, with an error in a change of 0.41 eV, against a bar of 0.30 and 0.82 for predicting no change", "least_change_taken_as_resolved": "0.45 eV"}}}, "warnings": ["Nothing tests how far the two crystals would react in time, or whether this interface could be grown. Other faces, endings or oxygen contents can give very different values."], "caution": "Some of these results are doubtful; see the notes after them.", "substrate": {"formula": "NbP", "space_group": "I4_1md", "lattice_lengths_A": [3.334, 3.334, 11.399], "face": "(101)", "cells_in_the_ending": 1, "outer_planes_before_relaxing": "P, Nb at 0.5 Å, Nb at 1.3 Å, P at 2.4 Å", "on_the_relaxed_bare_face": "each element's outermost atom lies at a depth of 0.0 Å for P and 0.5 Å for Nb", "bare_work_function_eV": 4.5}, "film": {"formula": "IrO2", "space_group": "P4_2/mnm", "lattice_lengths_A": [4.47, 4.47, 3.159], "face": "(110)", "cells_in_the_ending": 1, "outer_planes_before_relaxing": "O, Ir₂O₂ at 1.2 Å, O at 2.4 Å", "on_the_relaxed_bare_face": "each element's outermost atom lies at a depth of 0.0 Å for O and 1.2 Å for Ir", "note": "The lattice lengths are the unstrained crystal's, and the bare levels the strained film's.", "bare_work_function_eV": 6.01}, "fit": "4 cells of IrO₂(110) on 4 of NbP(101), with [001] along [1-1-1], in 79.2 Å² and 160 atoms; the film is strained by +2.5% and −3.2% in the plane and +0.9% along its normal", "values": {"work_of_separation_J_per_m2": 3.09, "shortest_distance_across_A": 1.64, "contact_potential_eV": 1.51}, "standard_errors": {}, "definitions": {"work_of_separation_J_per_m2": "The energy to part the interface into two relaxed slabs, with the film still strained.", "shortest_distance_across_A": "The shortest distance between an atom of the substrate and one of the film.", "contact_potential_eV": "The film's work function less the substrate's, on the bare faces that join."}, "search": ["the learned potential PET-MAD, with D3's dispersion, relaxed 32 placings of 2 pairs of endings, and has a work of separation of 3.15 J/m² for this one", "NbP ends, before relaxing and in one cell of its face, in P, Nb at 0.5 Å, Nb at 1.3 Å, P at 2.4 Å", "IrO₂ ends, before relaxing and in one cell of its face, in O, Ir₂O₂ at 1.2 Å, O at 2.4 Å"], "other_endings": ["in the same DFT with NbP ending in P, P at 0.8 Å, Nb at 1.3 Å, Nb at 2.1 Å, which ranks 1.00 J/m² behind: contact potential +0.52 eV and work of separation 2.27 J/m², with a bare work function of 5.49 eV for NbP and O–P nearest across (its joined cell's furthest atom, of O, moved 0.64 Å)"], "bonding": "shortest distance across 1.64 Å (O–P, the film's atom first); contacts within 1.17 times their covalent radii and 0.7 Å of both atoms' shortest: O–P 1.3 per nm² at 1.64 Å, O–Nb 11.4 per nm² at 2.09–2.40 Å, Ir–P 2.5 per nm² at 2.28–2.29 Å, Ir–Nb 3.8 per nm² at 2.68–3.07 Å", "structure": {"cell_A": [[1.667, 5.938, 0.0], [-11.67, 5.938, 0.0], [0.0, 0.0, 38.4]], "symbols": "P Nb Nb P P Nb Nb P P Nb Nb P P Nb Nb P P Nb Nb P P Nb Nb P P Nb Nb P P Nb Nb P P Nb Nb P P Nb Nb P P Nb Nb P P Nb Nb P P Nb Nb P P Nb Nb P P Nb Nb P P Nb Nb P O Ir Ir O O O O Ir Ir O O O O Ir Ir O O O O Ir Ir O O O O Ir Ir O O O O Ir Ir O O O O Ir Ir O O O O Ir Ir O O O O Ir Ir O O O O Ir Ir O O O O Ir Ir O O O O Ir Ir O O O O Ir Ir O O O O Ir Ir O O O O Ir Ir O O O O Ir Ir O O O", "substrate_atoms": 64, "positions_from_the_learned_potential_A": [[-6.68, 7.71, 6.78], [-10.0, 5.63, 7.99], [-8.34, 8.24, 8.63], [-6.67, 10.11, 9.13], [-6.67, 6.92, 10.02], [-8.33, 10.54, 11.05], [-8.33, 7.35, 11.86], [-6.67, 9.17, 12.38], [-6.67, 5.97, 13.18], [-8.31, 9.61, 14.23], [-8.36, 6.39, 15.11], [-6.68, 8.22, 15.58], [-8.29, 10.7, 16.45], [-8.45, 8.52, 17.51], [-8.13, 5.41, 18.27], [-6.55, 7.36, 18.61], [-3.35, 7.71, 6.78], [-6.67, 5.63, 7.99], [-5.0, 8.24, 8.63], [-5.0, 4.17, 9.13], [-3.34, 6.92, 10.02], [-6.67, 4.6, 11.05], [-5.0, 7.35, 11.86], [-5.0, 3.23, 12.38], [-3.33, 5.97, 13.18], [-6.68, 3.66, 14.25], [-4.99, 6.39, 15.05], [-3.32, 8.23, 15.5], [-6.62, 5.02, 16.35], [-4.97, 8.69, 17.34], [-5.11, 5.26, 18.32], [-3.29, 6.99, 18.12], [-10.01, 7.71, 6.78], [0.0, 5.63, 7.99], [-0.0, 2.3, 8.63], [-10.0, 10.11, 9.13], [-10.0, 6.92, 10.02], [0.0, 4.6, 11.05], [0.0, 1.41, 11.86], [-10.0, 9.17, 12.38], [-10.0, 5.97, 13.18], [-0.02, 3.67, 14.24], [0.04, 0.42, 15.11], [-10.01, 8.34, 15.48], [-0.03, 4.98, 16.41], [-0.12, 2.72, 17.46], [-10.13, 11.2, 18.39], [-10.17, 6.82, 17.3], [-1.68, 1.77, 6.78], [-3.33, 5.63, 7.99], [-3.33, 2.3, 8.63], [-1.67, 4.17, 9.13], [-1.67, 0.98, 10.02], [-3.33, 4.6, 11.05], [-1.67, 7.35, 11.86], [-1.67, 3.23, 12.38], [0.0, 5.97, 13.18], [-3.32, 3.65, 14.23], [-1.65, 6.37, 15.04], [-1.66, 2.27, 15.55], [-3.33, 4.98, 16.36], [-3.33, 2.74, 17.32], [-1.61, 5.0, 18.4], [-1.74, 1.09, 18.49], [-5.9, 7.78, 31.62], [-2.76, 7.04, 30.35], [-6.3, 6.3, 30.45], [-4.38, 5.87, 30.49], [-1.98, 5.24, 30.49], [-5.88, 7.78, 29.17], [-2.74, 7.03, 28.44], [-5.87, 7.77, 27.22], [-3.16, 5.54, 27.22], [-1.25, 5.12, 27.22], [-5.08, 5.97, 27.23], [-2.75, 7.03, 25.97], [-5.87, 7.77, 25.26], [-2.75, 7.03, 24.03], [-6.29, 6.28, 24.01], [-4.37, 5.86, 24.05], [-1.95, 5.23, 24.0], [-5.81, 7.73, 22.79], [-2.81, 7.07, 22.09], [-5.99, 7.7, 20.76], [-3.23, 5.55, 20.87], [-1.28, 5.26, 20.55], [-5.16, 5.89, 20.45], [-2.86, 7.1, 19.7], [-6.73, 4.81, 31.62], [-3.6, 4.07, 30.35], [-5.47, 9.26, 30.45], [-5.21, 2.9, 30.49], [-2.81, 2.27, 30.49], [-6.72, 4.81, 29.17], [-3.58, 4.06, 28.44], [-6.71, 4.81, 27.22], [-4.0, 2.58, 27.22], [-2.08, 2.15, 27.22], [-4.25, 8.94, 27.23], [-3.58, 4.06, 25.97], [-6.7, 4.8, 25.26], [-3.58, 4.06, 24.04], [-5.45, 9.26, 24.01], [-5.2, 2.89, 24.05], [-2.79, 2.26, 24.0], [-6.67, 4.78, 22.77], [-3.64, 4.09, 22.11], [-6.84, 4.73, 20.52], [-4.05, 2.64, 20.88], [-2.09, 2.3, 20.95], [-4.35, 8.88, 20.62], [-3.62, 3.97, 19.31], [-0.48, 3.33, 31.62], [-9.01, 8.52, 30.35], [-0.89, 1.84, 30.45], [-10.63, 7.35, 30.49], [-8.23, 6.72, 30.49], [-0.46, 3.32, 29.17], [-8.99, 8.51, 28.44], [-0.45, 3.32, 27.22], [-9.42, 7.03, 27.22], [-7.5, 6.61, 27.22], [0.34, 1.52, 27.23], [-9.0, 8.51, 25.97], [-0.45, 3.32, 25.26], [-9.0, 8.51, 24.03], [-0.87, 1.84, 23.99], [-10.63, 7.35, 24.04], [-8.21, 6.71, 24.01], [-0.41, 3.34, 22.74], [-9.1, 8.53, 22.09], [-0.5, 3.43, 20.45], [-9.48, 7.07, 20.84], [-7.6, 6.53, 20.97], [0.3, 1.64, 20.67], [-8.96, 8.55, 19.52], [0.35, 6.3, 31.62], [-9.85, 5.55, 30.35], [-0.05, 4.81, 30.45], [-9.8, 10.32, 30.49], [-7.4, 9.69, 30.49], [0.37, 6.29, 29.17], [-9.83, 5.54, 28.44], [0.38, 6.29, 27.22], [-8.58, 10.0, 27.22], [-6.66, 9.58, 27.22], [1.17, 4.49, 27.23], [-9.83, 5.55, 25.97], [0.38, 6.29, 25.26], [-9.84, 5.55, 24.02], [-0.03, 4.8, 23.99], [-9.79, 10.31, 24.03], [-7.37, 9.68, 23.99], [0.42, 6.27, 22.73], [-9.95, 5.58, 22.08], [0.36, 6.46, 20.66], [-8.6, 9.99, 20.87], [-6.72, 9.52, 20.98], [1.18, 4.59, 20.38], [-9.83, 5.5, 19.55]], "relaxed_positions_A": [[-6.68, 7.71, 6.78], [-10.0, 5.63, 7.99], [-8.34, 8.24, 8.63], [-6.67, 10.11, 9.13], [-6.67, 6.92, 10.02], [-8.33, 10.54, 11.05], [-8.33, 7.35, 11.86], [-6.67, 9.17, 12.38], [-6.67, 5.97, 13.18], [-8.31, 9.6, 14.23], [-8.36, 6.4, 15.09], [-6.67, 8.23, 15.58], [-8.29, 10.76, 16.43], [-8.43, 8.55, 17.49], [-8.16, 5.39, 18.36], [-6.58, 7.32, 18.6], [-3.35, 7.71, 6.78], [-6.67, 5.63, 7.99], [-5.0, 8.24, 8.63], [-5.0, 4.17, 9.13], [-3.34, 6.92, 10.02], [-6.67, 4.6, 11.05], [-5.0, 7.35, 11.86], [-5.0, 3.23, 12.38], [-3.33, 5.97, 13.18], [-6.68, 3.67, 14.25], [-4.99, 6.4, 15.06], [-3.33, 8.24, 15.52], [-6.65, 5.04, 16.39], [-5.02, 8.7, 17.39], [-5.02, 5.31, 18.31], [-3.31, 7.09, 18.15], [-10.01, 7.71, 6.78], [0.0, 5.63, 7.99], [0.0, 2.3, 8.63], [-10.0, 10.11, 9.13], [-10.0, 6.92, 10.02], [0.0, 4.6, 11.05], [0.0, 1.41, 11.86], [-10.0, 9.17, 12.38], [-10.0, 5.97, 13.18], [-0.01, 3.68, 14.25], [0.04, 0.43, 15.11], [-10.0, 8.31, 15.48], [-0.03, 5.0, 16.4], [-0.08, 2.74, 17.46], [-10.1, 11.24, 18.39], [-10.15, 6.85, 17.39], [-1.68, 1.77, 6.78], [-3.33, 5.63, 7.99], [-3.33, 2.3, 8.63], [-1.67, 4.17, 9.13], [-1.67, 0.98, 10.02], [-3.33, 4.6, 11.05], [-1.67, 7.35, 11.86], [-1.67, 3.23, 12.38], [0.0, 5.97, 13.18], [-3.33, 3.65, 14.23], [-1.67, 6.38, 15.06], [-1.66, 2.27, 15.56], [-3.33, 5.0, 16.33], [-3.34, 2.76, 17.35], [-1.66, 5.1, 18.35], [-1.72, 1.13, 18.52], [-5.88, 7.77, 31.61], [-2.75, 7.03, 30.35], [-6.29, 6.28, 30.44], [-4.36, 5.86, 30.48], [-1.96, 5.22, 30.48], [-5.87, 7.77, 29.16], [-2.73, 7.02, 28.43], [-5.86, 7.76, 27.21], [-3.15, 5.53, 27.21], [-1.23, 5.11, 27.21], [-5.06, 5.96, 27.22], [-2.73, 7.02, 25.96], [-5.85, 7.76, 25.25], [-2.73, 7.02, 24.04], [-6.27, 6.26, 24.01], [-4.35, 5.85, 24.05], [-1.93, 5.21, 24.0], [-5.78, 7.72, 22.8], [-2.8, 7.05, 22.11], [-5.99, 7.69, 20.77], [-3.22, 5.54, 20.9], [-1.28, 5.24, 20.54], [-5.16, 5.85, 20.44], [-2.81, 7.08, 19.71], [-6.72, 4.8, 31.61], [-3.58, 4.06, 30.35], [-5.45, 9.25, 30.44], [-5.19, 2.89, 30.48], [-2.8, 2.25, 30.48], [-6.7, 4.8, 29.16], [-3.56, 4.05, 28.43], [-6.69, 4.79, 27.21], [-3.98, 2.56, 27.21], [-2.06, 2.14, 27.21], [-4.23, 8.93, 27.22], [-3.57, 4.05, 25.96], [-6.69, 4.79, 25.25], [-3.56, 4.05, 24.03], [-5.43, 9.24, 24.0], [-5.18, 2.88, 24.05], [-2.77, 2.24, 24.01], [-6.62, 4.76, 22.77], [-3.64, 4.08, 22.11], [-6.83, 4.7, 20.58], [-4.04, 2.64, 20.89], [-2.08, 2.31, 20.97], [-4.33, 8.86, 20.64], [-3.58, 4.02, 19.32], [-0.46, 3.32, 31.61], [-9.0, 8.51, 30.35], [-0.87, 1.83, 30.44], [-10.61, 7.34, 30.48], [-8.21, 6.71, 30.48], [-0.45, 3.31, 29.16], [-8.98, 8.5, 28.43], [-0.44, 3.31, 27.21], [-9.4, 7.02, 27.21], [-7.48, 6.59, 27.21], [0.35, 1.5, 27.22], [-8.98, 8.5, 25.96], [-0.43, 3.3, 25.25], [-8.99, 8.49, 24.02], [-0.85, 1.83, 23.98], [-10.61, 7.34, 24.04], [-8.19, 6.69, 24.01], [-0.4, 3.33, 22.74], [-9.07, 8.5, 22.1], [-0.48, 3.42, 20.42], [-9.46, 7.05, 20.85], [-7.58, 6.51, 21.01], [0.33, 1.64, 20.69], [-8.92, 8.52, 19.56], [0.37, 6.29, 31.61], [-9.83, 5.54, 30.35], [-0.03, 4.8, 30.44], [-9.78, 10.31, 30.48], [-7.38, 9.68, 30.48], [0.39, 6.28, 29.16], [-9.81, 5.53, 28.43], [0.4, 6.28, 27.21], [-8.57, 9.99, 27.21], [-6.65, 9.56, 27.21], [1.19, 4.47, 27.22], [-9.82, 5.53, 25.96], [0.4, 6.27, 25.25], [-9.82, 5.53, 24.02], [-0.02, 4.79, 23.99], [-9.78, 10.3, 24.03], [-7.36, 9.66, 24.0], [0.42, 6.27, 22.74], [-9.94, 5.57, 22.09], [0.37, 6.44, 20.68], [-8.59, 9.96, 20.88], [-6.71, 9.5, 21.08], [1.2, 4.58, 20.34], [-9.87, 5.47, 19.56]], "largest_force_eV_per_A": 0.036}, "notes_on_the_results": {"warnings": ["The joined cell has rearranged, moving an atom of P in NbP by 1.5 Å, and another search could end elsewhere."]}, "run_times": ["structure search with the learned potential PET-MAD and D3 (160 atoms): 364 s on 16 vCPUs (AMD EPYC).", "r²SCAN+rVV10 relaxation of a slab in our DFT code, 5 runs (64 to 160 atoms): 88 to 1,100 s each on 16 vCPUs (AMD EPYC, Intel Xeon).", "r²SCAN+rVV10 single point of a slab in our DFT code, 2 runs (160 atoms): 261 to 347 s each on 60 vCPUs (AMD EPYC, Intel Xeon).", "r²SCAN+rVV10 single point of a slab in our DFT code, 3 runs (64 to 96 atoms): 75 to 149 s each on 16 vCPUs (AMD EPYC)."]}